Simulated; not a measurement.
{"formula": "Ba3Sr3Ag4", "space_group": "Amm2", "property": "plasma frequency and Fermi velocity", "method": {"name": "r²SCAN", "program": "The DFT code and BoltzTraP2 26.3.1", "known_error": "In our tests on 28 metals, its plasma frequencies missed the measured ones by 13% in the median and were mostly too high, most of all in the magnets Fe and FeSn, at 1.7 and 2.6 times the measured."}, "notes": ["BoltzTraP2 interpolated the bands from 657 irreducible k-points. The sums over the Fermi surface are at 300 K, without spin–orbit coupling. The plasma frequency is Drude's, unscreened. All electrons are taken to have one mean free path λ, which isn't calculated. Correlations that make electrons heavier are left out."], "structure": {"cell": {"a": 4.814, "b": 12.487, "c": 12.499}, "sites": [["Ba", "2a", 0, 0, 0], ["Ba", "4d", 0, 0.1683, 0.3364], ["Sr", "2a", 0, 0, 0.666], ["Sr", "4e", 0.5, 0.2473, 0.5868], ["Ag", "2b", 0.5, 0, 0.2173], ["Ag", "2b", 0.5, 0, 0.4597], ["Ag", "4e", 0.5, 0.1168, 0.8301]], "relaxed_in": "r²SCAN", "starting_structure": "a calculated one from the Alexandria database"}, "values": {"plasma_frequency_eV": 2.03, "rms_fermi_velocity_1e5_m_per_s": 2.88, "resistivity_times_mean_free_path_1e-16_ohm_m2": 36.6, "lowest_plasma_frequency_eV": 1.85, "highest_plasma_frequency_eV": 2.12, "resistivity_times_mean_free_path_along_best_axis_1e-16_ohm_m2": 32.9, "resistivity_times_mean_free_path_along_worst_axis_1e-16_ohm_m2": 41.9}, "ground_state": {"method": "r²SCAN", "program": "dft", "energy_above_hull_meV_per_atom": 11, "magnetic_order": "none"}, "notes_on_the_results": {"notes": ["The plasma frequency is 2.12 eV along b, 2.11 along a and 1.85 along c, with a root mean square of 2.03. On their own k-mesh, these sums have 0.71 states per eV and atom at the Fermi level.", "The resistivity times λ is 32.9 × 10⁻¹⁶ Ω m² along b, 36.2 along a and 41.9 along c, with a harmonic mean of 36.6."]}, "run_times": {"this_property": ["r²SCAN single point with band energies, 7 runs (10 atoms, 128 k-points): from 13 s (bands at 42 k-points) to 52 s (bands at 657 k-points) on 16 vCPUs (AMD EPYC), summing to 3.5 min.", "BoltzTraP2, band interpolation and Boltzmann transport, 4 runs (10 atoms, 6 bands): from 2 s (42 irreducible k-points) to 3 s (657 irreducible k-points) on 4 vCPUs (AMD EPYC), summing to 11 s.", "Together these used 57 vCPU-minutes."]}}